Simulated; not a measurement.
{"property": "XPS core-level shifts at a defect", "host": "monoclinic ZrO₂", "formula": "ZrO2", "space_group": "P2_1/c", "defect": "Mg on a site of Zr next to Ta on a site of Zr", "symbol": "Mg_Zr–Ta_Zr(-1)", "charge": -1, "series": ["Core-level shifts of Mg in monoclinic ZrO₂", "Core-level shifts of Ta in monoclinic ZrO₂", "Core-level shifts of the host's atoms around a guest on a site of Zr next to Ta on a site of Zr in monoclinic ZrO₂"], "method": "Every value is calculated by DFT, and not measured, in the plane-wave PAW program VASP 6.6.1. The cell has 144 sites, on a lattice from r²SCAN in our DFT code, with one mean-value k-point, a cutoff of 410 eV and the PAW files Mg_GW, O, Ta_pv and Zr_sv. The start is the lowest state of this charge in an earlier search of many sites, shapes and spins, in r²SCAN and HSE06. Its relaxation is in the meta-GGA r²SCAN, as a closed shell. That state's bonds, charges and core levels are used to choose at most three atoms, within 5.5 Å of the defect. On that structure, r²SCAN, the screened hybrid HSE06 and the GGA PBEsol give each one's binding energy as the difference of two total energies (ΔSCF), without and with a whole core hole. Its electron leaves the cell, the valence electrons relax, and the atoms and the other core electrons are held. The hole has no spin, and there is no spin–orbit coupling. Such an energy holds a constant of the PAW file, so only its shift is given, from a reference in the same supercell. Our own code aligns each cell with the perfect one by its far atoms' core levels, and takes out the potential of a charged defect's images, as Kumagai and Oba's point charges (Phys. Rev. B 89, 195205) in the crystal's calculated static permittivity. Bader charges are from critic2, with the smooth valence density summed in the whole density's basins, so they can differ from all-electron ones. The warm-ups start from neutral atoms' density, which in a charged cell draws a harmless warning from VASP's mixer (BRMIX).", "definitions": "A positive shift is to a higher binding energy. It's that between two peaks of one sample, with one Fermi level, in the limit of few defects. A defect that moves the Fermi level also moves all the peaks together, which isn't counted. A charged defect's own potential is counted, with no screening by free carriers or by a nearby defect of the other sign. The initial-state part is from the Kohn–Sham core level in the ground state, and the screening part is the rest, which is negative where the electrons screen the hole better than at the reference. The final state is the one that an SCF with a closed shell reached, and there are no satellites, widths or intensities. Few atoms lie beside a dilute defect, so a shift doesn't show that its peak could be seen. A small v is a vacancy.", "lab_check": "This method missed its lab check, whose mark was a mean miss of 25%. On 36 shifts of a host's atom with one or two known bonds changed, r²SCAN's mean miss was 0.63 eV, or 56% of the measured shifts' mean size (59% in HSE06 and 52% in PBEsol). Of the 34 that were measured at 0.3 eV or more, it gave 33 the right sign and 1 almost no shift, but it gave the smaller shift of Si–H in silicon the wrong sign. All are lines of O, C, Si, Ge or As, so no metal's line was checked, and none was measured at a lone defect in a bulk crystal. They are of the same bond at a surface, at an interface or in a film, where its strain, screening and charge differ. Our shift was too large in 13 of the 14 where our defect was charged (mostly O–H), and too small in 15 of the 22 where it was neutral. On 6 shifts between two forms of a guest, mostly in heavily doped or implanted samples, r²SCAN's mean miss was 2.55 eV (89%), with every sign right. Most of that miss is from two shifts in SiO₂ between forms of opposite charge, which it made about 2.5 times too large.", "known_error": "In our tests in r²SCAN, a cell about twice as large moved 35 shifts at 16 charged defects by a mean 0.02 eV (1.5% of their mean size) and at most 0.08, and 12 shifts at 6 neutral ones by a mean 0.04 eV (6%) and at most 0.15, at a deep defect in silicon. A cutoff of 600 eV with harder PAW files for the light elements moved 20 shifts by a mean 0.01 eV (0.7%). Like atoms' core levels in the perfect cells differ by up to 0.04 eV, and mostly by under 0.01, so a shift of under 0.1 eV means little. Searching 61 defects again, with three times the random moves, found a lower state at 7 of their 183 stable charges (4%).", "notes": ["In our test on one pair of gas molecules, the frozen core of this PAW file for Mg made the Mg 2p shift 13% larger than all-electron ΔSCF's in PySCF.", "In our test on one pair of gas molecules, the frozen core of this PAW file for Ta made the Ta 4f shift 16% larger than all-electron ΔSCF's in PySCF."], "lines": [{"line": "Mg 2p", "atom": "Mg1", "which": "the defect's own Mg", "neighbours_in_r²SCAN": "7 O at 2.01 to 2.61 Å", "Bader_charge_in_r²SCAN_e": 1.71, "against": "the line of Mg_Zr(-2) in the same crystal", "shift_eV": {"r²SCAN": 0.15, "HSE06": 0.16, "PBEsol": 0.14}, "agreement_between_methods": "The three methods agree on the sign. They span 0.02 eV, or 13% of their mean size.", "parts_in_r²SCAN_eV": {"initial_state": 0.15, "screening": 0.0}, "alignment_and_images_included_in_r²SCAN_eV": 0.1, "reference_sites_in_r²SCAN": [{"neighbours": "7 O at 2.02 to 2.52 Å", "Bader_charge_e": 1.71}]}, {"line": "Ta 4f", "atom": "Ta2", "which": "the defect's own Ta", "neighbours_in_r²SCAN": "7 O at 1.95 to 2.26 Å", "Bader_charge_in_r²SCAN_e": 2.92, "against": "the line of Ta_Zr(+1) in the same crystal", "shift_eV": {"r²SCAN": -0.5, "HSE06": -0.52, "PBEsol": -0.48}, "agreement_between_methods": "The three methods agree on the sign. They span 0.04 eV, or 8% of their mean size.", "parts_in_r²SCAN_eV": {"initial_state": -0.51, "screening": 0.01}, "alignment_and_images_included_in_r²SCAN_eV": -0.42, "reference_sites_in_r²SCAN": [{"neighbours": "7 O at 1.94 to 2.22 Å", "Bader_charge_e": 2.94}]}, {"line": "O 1s", "atom": "O4", "which": "the O whose bonds the defect changes most, or one of several such, which is on or near a site of its own, 2.0 Å from the nearest part of the defect", "neighbours_in_r²SCAN": "1 Ta at 1.99 Å, 1 Zr at 2.06 Å and 1 Mg at 2.12 Å", "Bader_charge_in_r²SCAN_e": -1.27, "against": "the line of O on the same kind of site in the perfect crystal", "shift_eV": {"r²SCAN": -0.26, "HSE06": -0.28, "PBEsol": -0.27}, "shift_from_the_mean_line_of_all_its_sites_eV": {"r²SCAN": -0.49, "HSE06": -0.53, "PBEsol": -0.49}, "agreement_between_methods": "The three methods agree on the sign. They span 0.02 eV, or 7% of their mean size.", "parts_in_r²SCAN_eV": {"initial_state": -0.27, "screening": 0.01}, "alignment_and_images_included_in_r²SCAN_eV": -0.32, "reference_sites_in_r²SCAN": [{"share": 0.5, "neighbours": "4 Zr at 2.15 to 2.27 Å", "Bader_charge_e": -1.36, "shift_from_the_mean_eV": 0.22}, {"is_this_atom's": true, "share": 0.5, "neighbours": "3 Zr at 2.05 to 2.16 Å", "Bader_charge_e": -1.3, "shift_from_the_mean_eV": -0.22}]}], "structure_in_r²SCAN": {"shape": "One Mg lies on a 7-fold site of Zr, with 7 O at 2.01 to 2.61 Å. One Ta lies on a 7-fold site of Zr, with 7 O at 1.95 to 2.26 Å. Those two atoms are 3.48 Å apart.", "largest_force_eV_per_Å": 0.03, "triplet_above_the_closed_shell_at_this_structure_and_k_point_eV": 4.18, "nearest_and_most_shifted_atoms": {"columns": "atom, x, y and z (Å from the defect's middle), Bader charge (e), and initial-state shift (eV; Mg 2p, O 1s, Ta 4f and Zr 3d) from its own site in the perfect crystal, or for one of the defect's own atoms from its reference", "rows": ["Mg1 0.185 1.095 -1.343 +1.71 +0.15", "Ta2 -0.185 -1.095 1.343 +2.92 -0.51", "O3 -1.359 0.267 2.092 -1.26 +0.35", "O4 -0.869 -0.510 -0.433 -1.27 -0.27", "O5 -1.803 -2.256 1.108 -1.27 +0.14", "O6 1.426 -0.187 0.563 -1.30 -0.29", "O7 -1.515 2.149 -1.572 -1.32 -0.68", "O8 0.452 -2.567 2.707 -1.33 +0.05", "O9 -0.559 0.304 -3.165 -1.32 -0.60", "O10 0.943 2.465 0.178 -1.38 -0.57", "O11 1.838 -0.098 -2.227 -1.38 -0.64", "O12 0.904 -0.110 3.027 -1.33 -0.01", "O13 1.370 2.618 -2.490 -1.36 -0.46", "O14 0.872 -2.706 0.158 -1.35 -0.13", "Zr15 -2.198 1.454 -3.426 +2.65 -0.35", "Zr16 -2.596 -1.564 -0.820 +2.65 -0.07", "Zr17 -2.650 3.600 -0.848 +2.64 -0.34"]}, "references": {"Mg_Zr(-2)": "One Mg lies on a 7-fold site of Zr, with 7 O at 2.02 to 2.52 Å.", "Ta_Zr(+1)": "One Ta lies on a 7-fold site of Zr, with 7 O at 1.94 to 2.22 Å."}, "primitive_cell_Å": ["5.1534 0.0000 -0.0098", "0.0000 5.2249 0.0000", "-0.8617 0.0000 5.2606"], "supercell_matrix": [[-1, -2, -1], [1, -2, 1], [-2, 1, 1]], "nearest_image_Å": 12.5}, "run_times": ["r²SCAN relaxation in VASP, with core levels and a triplet's single point, 3 runs (144 atoms): 619 to 1,235 s each on 16 vCPUs (AMD EPYC, Intel Xeon).", "r²SCAN relaxation of the perfect cell in VASP, with core levels and Bader charges (144 atoms): 405 s on 16 vCPUs (AMD EPYC).", "r²SCAN single point in VASP, and its Bader charges in critic2, 4 runs (144 atoms): 195 to 333 s each on 16 vCPUs (AMD EPYC, Intel Xeon).", "r²SCAN single points without a core hole and with each, in VASP, from a semilocal warm-up, 4 runs (144 atoms): 319 to 1,004 s each on 16 vCPUs (AMD EPYC).", "HSE06 single point without a core hole, in VASP, from a semilocal warm-up, 4 runs (144 atoms): 727 to 1,351 s each on 16 vCPUs (AMD EPYC, Intel Xeon).", "HSE06 single point with a core hole, in VASP, from a semilocal warm-up, 7 runs (144 atoms): 1,034 to 2,102 s each on 16 vCPUs (AMD EPYC, Intel Xeon).", "PBEsol single points without a core hole and with each, in VASP, from a semilocal warm-up, 4 runs (144 atoms): 213 to 527 s each on 16 vCPUs (AMD EPYC, Intel Xeon).", "PBEsol single point without a core hole, in VASP, from a semilocal warm-up (144 atoms): 140 s on 16 vCPUs (AMD EPYC)."]}